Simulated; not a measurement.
{"formula": "IrBiSb", "space_group": "P2_1/c", "property": "orbital make-up of the electronic states", "method": {"name": "r²SCAN, with Löwdin's projections of the states", "program": "our DFT code", "known_error": "In our tests on 61 crystals, our DFT code and VASP agreed within 0.05 eV on a centre and 1 point on a share nine times in ten, but another choice of orbitals often changes a share by 10 to 60% of itself, and typically moves a centre by 0.1 eV, or by 0.3 for an early metal's d and 0.7 for a metal's p."}, "notes": ["Our DFT code projects the states on free atoms' orbitals, made orthogonal by Löwdin's method, and our own script averages over energy, so counts and shares are approximate.", "A shell's centre is the mean energy of the middle 80% of its filled states, over all its element's atoms, and its marks are the means around their 10% and 90% points. Its count includes its share of the bonds, so a formally empty shell has one too.", "Energies are from the Fermi level, and states are counted down to −12 eV, or −17 for Bi 6s, Bi 6p, Sb 5s and Sb 5p. A shell may have gaps between its marks, so its centre is a mean and needn't be a level. Weight in a distant band can pull a mark far out, and the centre too.", "Densities of states are of both spins, and are converged to about 5%, except beside narrow peaks and in dips. Those at the Fermi level are averaged over about 0.1 eV, so beside a steep edge they take in its tail.", "The rest of the states lies in shells that aren't named, such as most elements' outer s, or in no orbital, as between the atoms. Most metals' empty p shells aren't projected on, so their neighbours' counts and shares take in part of that weight.", "These states are calculated without spin–orbit coupling, which would split Bi 6p, Ir 5d and Sb 5p.", "The remaining notes are on the crystal's structure and ground state.", "The crystal lies 73 meV per atom above another structure of this formula, one from Alexandria in space group P2_1/c too but with its atoms arranged differently."], "values": {"filled_shells": {"Ir 5d": {"electrons_per_atom": 8.1, "centre_eV": -3.01, "lower_mark_eV": -5.2, "upper_mark_eV": -1.5}, "Bi 6s": {"electrons_per_atom": 1.8, "centre_eV": -11.09, "lower_mark_eV": -12.6, "upper_mark_eV": -6.9}, "Bi 6p": {"electrons_per_atom": 3.1, "centre_eV": -3.08, "lower_mark_eV": -6.7, "upper_mark_eV": -0.7}, "Sb 5s": {"electrons_per_atom": 1.7, "centre_eV": -9.79, "lower_mark_eV": -11.7, "upper_mark_eV": -4.5}, "Sb 5p": {"electrons_per_atom": 3.2, "centre_eV": -3.75, "lower_mark_eV": -7.0, "upper_mark_eV": -1.0}}, "states_at_the_fermi_level_per_eV_per_atom": 0.14, "mean_states_per_eV_per_atom_in_ranges_from_the_fermi_level": {"−1.5 to 0 eV": 0.51, "−0.3 to 0 eV": 0.2, "0 to 0.3 eV": 0.23, "0 to 1.5 eV": 0.36}, "shares_at_the_fermi_level_percent": {"Ir 5d": 38, "Sb 5p": 26, "Bi 6p": 26, "Bi 6s": 3, "Sb 5s": 3, "the rest": 6}, "states_at_the_fermi_level_per_eV_per_atom_of_its_element": {"Ir 5d": 0.16, "Bi 6s": 0.013, "Bi 6p": 0.11, "Sb 5s": 0.011, "Sb 5p": 0.11}}, "structure": {"cell": {"a": 6.6, "b": 5.805, "c": 7.591, "beta": 96.49}, "sites": [["Ir", "4e", 0.214, 0.0007, 0.116], ["Bi", "4e", 0.4345, 0.731, 0.8992], ["Sb", "4e", 0.0628, 0.1861, 0.3891]], "relaxed_in": "r²SCAN", "starting_structure": "a calculated one from the Alexandria database"}, "ground_state": {"method": "r²SCAN", "program": "our DFT code", "energy_above_hull_meV_per_atom": 73, "magnetic_order": "none"}, "notes_on_the_results": {"notes": ["Within 1.5 eV of the Fermi level the density of states, per eV and atom and averaged over about 0.1 eV, is highest (0.83) at the lower end of that range. Within 1.5 eV of the Fermi level it is lowest (0.11) at −0.05 eV."]}, "run_times": {"this_property": ["Our DFT code, r²SCAN single point with density of states (12 atoms, 180 k-points, 1,080-point k-mesh for the density of states): 94 s on 16 vCPUs (Intel Xeon)."]}}